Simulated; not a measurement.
{"formula": "RbB6", "space_group": "Pm-3m", "property": "plasma frequency and Fermi velocity", "method": {"name": "r²SCAN", "program": "The DFT code and BoltzTraP2 26.3.1", "known_error": "In our tests on 28 metals, its plasma frequencies missed the measured ones by 13% in the median and were mostly too high, most of all in the magnets Fe and FeSn, at 1.7 and 2.6 times the measured."}, "notes": ["BoltzTraP2 interpolated the bands from 110 irreducible k-points. The sums over the Fermi surface are at 300 K, without spin–orbit coupling. The plasma frequency is Drude's, unscreened. All electrons are taken to have one mean free path λ, which isn't calculated. Correlations that make electrons heavier are left out."], "structure": {"cell": {"a": 4.262}, "sites": [["Rb", "1a", 0, 0, 0], ["B", "6f", 0.2002, 0.5, 0.5]], "relaxed_in": "r²SCAN", "starting_structure": "a calculated one, made by putting other elements into a structure from the Materials Project or the Crystallography Open Database and relaxing it with the learned potential PET-OMat"}, "values": {"plasma_frequency_eV": 4.34, "rms_fermi_velocity_1e5_m_per_s": 6.8, "resistivity_times_mean_free_path_1e-16_ohm_m2": 18.1}, "ground_state": {"method": "r²SCAN", "program": "dft", "energy_above_hull_meV_per_atom": 0, "magnetic_order": "none"}, "notes_on_the_results": {"notes": ["On their own k-mesh, these sums have 0.17 states per eV and atom at the Fermi level."]}, "run_times": {"this_property": ["r²SCAN single point with band energies, 3 runs (7 atoms, 9×9×9 k-mesh): from 3 s (bands at 56 k-points) to 4 s (bands at 320 k-points) on 4 vCPUs (AMD EPYC), summing to 10 s.", "BoltzTraP2, band interpolation and Boltzmann transport, 2 runs (7 atoms, 3 bands): 6 s (56 irreducible k-points) and 6 s (110 irreducible k-points) on 4 vCPUs (AMD EPYC).", "Together these used 88 vCPU-seconds."]}}